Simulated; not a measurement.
{"formula": "Ti2N2S", "space_group": "P6_3/mmc", "property": "Bader charges", "method": {"name": "r²SCAN, with Bader's analysis of the density", "program": "our DFT code", "known_error": "In our tests on over 100 crystals, our DFT code's and VASP's mean charges of an element differed by 0.01 e in the median, and by about 0.3 e at most, in perchlorates, where our DFT code's match a calculation with all the electrons."}, "notes": ["A Bader charge is not an oxidation state: in a salt it's usually smaller, and in an alloy it also counts how the atoms share the space.", "Our own script averages the atoms' charges, and gives any maximum of the density on a bond between two like atoms of a non-metal or metalloid to those atoms.", "Electrons between the atoms, as in an electride, count as an atom's unless the density has a maximum there."], "caution": "The crystal's structure or ground state is in some doubt; see the notes after the results.", "values": {"mean_charges_e": {"Ti": 2.03, "N": -1.47, "S": -1.11}, "mean_basin_volumes_Å3": {"Ti": 7.9, "N": 11.8, "S": 20.8}}, "structure": {"cell": {"a": 3.389, "c": 12.107}, "sites": [["Ti", "4f", "1/3", "2/3", 0.1001], ["N", "4f", "1/3", "2/3", 0.568], ["S", "2b", 0, 0, 0.25]], "relaxed_in": "r²SCAN", "starting_structure": "a calculated one from the Alexandria database"}, "ground_state": {"method": "r²SCAN", "program": "our DFT code", "energy_above_hull_meV_per_atom": 34, "magnetic_order": "none"}, "notes_on_the_results": {"notes": ["The remaining notes are on the crystal's structure and ground state.", "Learned potentials relaxed some other structures of this formula and put them higher, and DFT didn't calculate them, so one may still be lower.", "The ground state's bands, in r²SCAN, touch or overlap only slightly, and that functional can close a real gap."]}, "run_times": {"this_property": ["Our DFT code, r²SCAN single point with Bader charges (10 atoms, 900 k-points): 16 s on 4 vCPUs (AMD EPYC)."]}}